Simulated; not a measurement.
{"formula": "RbCO3", "space_group": "C2/c", "property": "band gap under pressure", "method": {"name": "r²SCAN, from cells of slightly less and more volume with the shape and atoms relaxed, at 0 K", "program": "dft", "known_error": "In our tests of r²SCAN on nine mostly stiff crystals without moments, the gap's dE/d ln V was on average 1.0 eV from the measured one and its dE/dP 7 meV per GPa, though a soft crystal's error per GPa can be many times that."}, "notes": ["The remaining notes are on the crystal's structure and ground state.", "A measured crystal that otherwise matches it is reported with a distortion to a lower symmetry, which the calculated one lacks.", "The gap in r²SCAN is typically 20 to 30% too narrow, by our tests."], "caution": "Some of these results are doubtful; see the notes after them.", "structure": {"cell": {"a": 9.601, "b": 10.605, "c": 7.598, "beta": 127.06}, "sites": [["Rb", "4e", 0, 0.1599, 0.25], ["Rb", "4e", 0, 0.7629, 0.25], ["C", "8f", 0.2042, 0.4741, 0.2671], ["O", "8f", 0.0652, 0.4574, 0.5879], ["O", "8f", 0.1932, 0.0497, 0.0835], ["O", "8f", 0.2091, 0.3579, 0.2567]], "relaxed_in": "r²SCAN", "starting_structure": "a measured one from the Crystallography Open Database"}, "values": {"gap_slope_with_pressure_meV_per_GPa": 36.5, "gap_slope_with_log_volume_eV": -0.9, "least_direct_gap_slope_with_log_volume_eV": -0.9, "hydrostatic_bulk_modulus_GPa": 24.6}, "ground_state": {"method": "r²SCAN", "program": "dft", "energy_above_hull_meV_per_atom": 45, "band_gap_eV": 5.19, "magnetic_order": "none"}, "notes_on_the_results": {"notes": ["With 2% less and more volume (steps of 0.02 in ln V), and the shape and atoms relaxed, the pressure changes by +0.52 and −0.46 GPa, which is a bulk modulus of 24.6 GPa. Each 1% of volume changes a by 0.68%, b by 0.13% and c by 0.48%, and the angles too.", "The r²SCAN gap changes by +17 meV when squeezed and by −19 meV when stretched, so dE/d ln V is −0.90 eV and dE/dP is 36.5 meV per GPa.", "The gap stays direct, so the least direct gap has nearly the same slope.", "A slope of under 1 eV in the volume is within the method's error, so even its sign is unsure.", "The remaining notes are on the crystal's structure and ground state.", "The crystal's relaxation began in space group P2_1/c with 40 atoms in the primitive cell, and ended within 0.03 Å of the higher symmetry of space group C2/c."]}, "run_times": {"this_property": ["r²SCAN relaxation in a fixed cell, 9 runs (20 atoms, 128 k-points): from 9 s (1 step) to 33 s (8 steps) on 16 vCPUs (Intel Xeon), summing to 3.8 min.", "r²SCAN single point with band energies, 3 runs (20 atoms, 32 k-points, bands at 48 k-points): 7 to 8 s each on 16 vCPUs (Intel Xeon), summing to 23 s.", "Together these used 66 vCPU-minutes."]}}